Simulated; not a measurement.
{"formula": "RbNa2AsO4", "space_group": "I-42m", "property": "band gap", "method": {"name": "HSE06, without phonons or spin–orbit coupling, but for the values that name the coupling", "program": "dft", "known_error": "In our tests on crystals other than halides to which it gave 4 to 6 eV, HSE06 missed 14 measured band gaps by 0.4 eV on average, nearly always too narrow, and 28 edges of absorption by as much, either way."}, "notes": ["Coordinates of k are in the reciprocal axes of the conventional cell."], "structure": {"cell": {"a": 5.785, "c": 7.456}, "sites": [["Rb", "2a", 0, 0, 0], ["Na", "4d", 0, 0.5, 0.25], ["As", "2b", 0, 0, 0.5], ["O", "8i", 0.1705, 0.1705, 0.3698]], "relaxed_in": "r²SCAN", "starting_structure": "a calculated one, made by putting other elements into a structure from the Materials Project or the Crystallography Open Database and relaxing it with the learned potential PET-OMat"}, "values": {"band_gap_eV": 5.46, "gap_type": "indirect", "valence_top_at": "zone-boundary point k = (0.5, 0.5, 0)", "conduction_bottom_at": "Γ", "least_direct_gap_eV": 5.55, "least_direct_gap_at": "Γ", "band_gap_with_spin_orbit_eV": 5.46}, "ground_state": {"method": "r²SCAN", "program": "dft", "energy_above_hull_meV_per_atom": 1, "band_gap_eV": 4.33, "magnetic_order": "none"}, "notes_on_the_results": {"notes": ["Spin–orbit coupling doesn't change the gap in r²SCAN on this structure, and so is taken not to change HSE06's."]}, "run_times": {"this_property": ["HSE06 single point with band energies (8 atoms, 75 k-points, bands at 4 k-points): 9 s on 16 vCPUs (AMD EPYC).", "r²SCAN+SOC single point with band energies (8 atoms, 75 k-points, with a search for the band edges over many further k-points): 16 s on 16 vCPUs (Intel Xeon).", "Together these used 6.7 vCPU-minutes.", "Of these, the runs added for a study of the band edges with spin–orbit coupling (methods run: r²SCAN+SOC) used 4.3 vCPU-minutes.", "A calculation may also rest on runs that weren't added for it."]}}